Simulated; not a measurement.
{"formula": "RbInMo2O8", "space_group": "P-3m1", "property": "orbital make-up of the electronic states", "method": {"name": "r²SCAN, with Löwdin's projections of the states", "program": "our DFT code", "known_error": "In our tests on 61 crystals, our DFT code and VASP agreed within 0.05 eV on a centre and 1 point on a share nine times in ten, but another choice of orbitals often changes a share by 10 to 60% of itself, and typically moves a centre by 0.1 eV, or by 0.3 for an early metal's d and 0.7 for a metal's p."}, "notes": ["Our DFT code projects the states on free atoms' orbitals, made orthogonal by Löwdin's method, and our own script averages over energy, so counts and shares are approximate.", "A shell's centre is the mean energy of the middle 80% of its filled states, over all its element's atoms, and its marks are the means around their 10% and 90% points. Its count includes its share of the bonds, so a formally empty shell has one too.", "What a shell has below the lowest energy that is counted, as in the 2s bands of N, O and F, is left out, so its count can be short.", "Energies are from the valence-band top, and states are counted down to −12 eV, or −17 for Rb 4p and In 5s. A shell may have gaps between its marks, so its centre is a mean and needn't be a level. Weight in a distant band can pull a mark far out, and the centre too.", "The shares of the highest filled and the lowest empty state are means over any states that are degenerate with them. Those within 0.3 eV can differ, since a flatter band nearby can outweigh that state.", "The rest of the states lies in shells that aren't named, such as most elements' outer s, or in no orbital, as between the atoms. Most metals' empty p shells aren't projected on, so their neighbours' counts and shares take in part of that weight.", "These states are calculated without spin–orbit coupling, which would split In 5p and Rb 4p.", "The remaining notes are on the crystal's structure and ground state.", "A real form can lie above another if it is made at high pressure or temperature. DFT can also misrank two forms, as r²SCAN puts rutile above anatase, and hcp Co above bcc.", "In a wide-gap oxide of Ti, V, Nb, Ta, Mo or W, the gap in r²SCAN is typically 0 to 15% below the measured edge of absorption, by our tests."], "structure": {"cell": {"a": 5.855, "c": 7.593}, "sites": [["Rb", "1a", 0, 0, 0], ["In", "1b", 0, 0, 0.5], ["Mo", "2d", "1/3", "2/3", 0.2559], ["O", "2d", "1/3", "2/3", 0.0294], ["O", "6i", 0.1667, 0.8333, 0.3292]], "relaxed_in": "r²SCAN", "starting_structure": "a calculated one from the Materials Project"}, "values": {"filled_shells": {"Rb 4p": {"electrons_per_atom": 6.0, "centre_eV": -7.85, "lower_mark_eV": -7.9, "upper_mark_eV": -7.8}, "In 5s": {"electrons_per_atom": 0.5, "centre_eV": -5.38, "lower_mark_eV": -5.4, "upper_mark_eV": -3.6}, "In 5p": {"electrons_per_atom": 0.7, "centre_eV": -3.6, "lower_mark_eV": -4.3, "upper_mark_eV": -1.1}, "Mo 4d": {"electrons_per_atom": 3.4, "centre_eV": -3.25, "lower_mark_eV": -4.4, "upper_mark_eV": -2.5}, "O 2p": {"electrons_per_atom": 4.8, "centre_eV": -1.59, "lower_mark_eV": -4.0, "upper_mark_eV": -0.2}}, "shares_within_0.3_eV_of_the_valence_band_top_percent": {"O 2p": 98, "the rest": 1}, "shares_within_0.3_eV_of_the_conduction_band_bottom_percent": {"Mo 4d": 52, "O 2p": 32, "In 5s": 5, "In 5p": 2, "the rest": 9}, "shares_of_the_highest_filled_state_percent": {"O 2p": 99, "the rest": 1}, "shares_of_the_lowest_empty_state_percent": {"Mo 4d": 50, "O 2p": 29, "In 5s": 11, "the rest": 10}}, "ground_state": {"method": "r²SCAN", "program": "our DFT code", "energy_above_hull_meV_per_atom": 7, "magnetic_order": "none"}, "notes_on_the_results": {"notes": ["The highest energy at which Rb 4p holds most of the states is −7.81 eV, and the next band begins 2.35 eV above that.", "The remaining notes are on the crystal's structure and ground state.", "The crystal lies 7 meV per atom above another structure of this formula, a measured one (COD 1526668) in space group Pnma."]}, "run_times": {"this_property": ["Our DFT code, r²SCAN single point with density of states (12 atoms, 100 k-points, 968-point k-mesh for the density of states): 11 s on 16 vCPUs (AMD EPYC)."]}}